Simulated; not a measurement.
{"formula": "YAg4Zn", "space_group": "C2/m", "property": "relaxed structure and formation energy", "method": {"name": "r²SCAN", "program": "dft", "known_error": "On alloys and other crystals with few anions or none in our tests, it missed measured formation enthalpies by 0.05 eV per atom and volumes by 1.5% on average. Its competing phases and elements may have used any of our builds. Put on one zero, their energies agreed within 0.13 meV per atom in nine of ten, but about one magnetic run in fifty ended in another state."}, "notes": ["A learned potential took the relaxation's first steps, and DFT finished it. No distortion of lower symmetry was looked for, except any that an order of spins or orbitals brings, so the crystal may be unstable against one.", "The hull is built from a list of measured and predicted phases of these elements, in the same method. Most of those were relaxed by a learned potential and then loosely by DFT, which in a few left the potential's cell as it was.", "In our tests the cohesive energies of 22 transition metals missed by 0.4 eV per atom on average, and a compound carries its elements' errors in proportion.", "The states at the Fermi level are averaged over about 0.1 eV.", "A label such as Ag1 counts that element's sites, in the structure's order.", "The formation energy is relative to hcp Y (ferromagnetic in r²SCAN, unlike the real metal; the moments lower that metal by about 40 meV per Y atom), fcc Ag and hcp Zn.", "Our list of phases has no other structure of this formula, so none was compared."], "values": {"formation_energy_eV_per_atom": -0.145, "energy_above_hull_meV_per_atom": 84, "cohesive_energy_eV_per_atom": 2.99, "band_gap_eV": 0.0, "states_at_fermi_level_per_eV_per_atom": 0.37, "unenhanced_sommerfeld_coefficient_mJ_per_K2_per_mol_of_atoms": 0.87, "density_g_per_cm3": 8.5, "volume_Å3_per_atom": 19.07, "magnetic_order": "none", "dimensions_of_bonding": 3, "is_polar": false, "nearest_neighbours_Å": {"Zn–Zn": 2.51, "Ag–Zn": 2.6, "Y–Ag": 2.98}, "neighbours": {"Y": "12 Ag at 2.98 to 3.57 Å and 1 Zn at 3.17 Å", "Ag1": "2 Zn at 2.60 Å, 7 Ag at 2.74 to 3.09 Å and 2 Y at 3.00 Å", "Ag2": "2 Zn at 2.71 and 2.75 Å, 6 Ag (4 at 2.95 and 2 at 3.08 Å) and 4 Y (1 at 2.98, 1 at 3.01 and 2 at 3.57 Å)", "Ag3": "2 Zn at 2.65 and 3.03 Å, 6 Ag at 2.73 to 3.09 Å and 3 Y (1 at 3.08, 1 at 3.21 and 1 at 3.22 Å)", "Zn": "1 Zn at 2.51 Å, 8 Ag at 2.60 to 3.03 Å and 1 Y at 3.17 Å [1 more Zn at 3.07 Å]"}, "lowest_mixture_of_other_formulas": [{"formula": "Y2Ag4Zn3", "space_group": "Fmmm", "share_of_atoms": 0.5, "formation_energy_eV_per_atom": -0.333, "structure_is_from": "Alexandria"}, {"formula": "Y14Ag51", "space_group": "P-6", "share_of_atoms": 0.258, "formation_energy_eV_per_atom": -0.239, "structure_is_from": "the Materials Project"}, {"formula": "Ag", "share_of_atoms": 0.242}], "energy_above_that_mixture_meV_per_atom": 84}, "structure": {"cell": {"a": 13.155, "b": 6.932, "c": 5.295, "beta": 108.63}, "sites": [["Y", "4i", 0.2135, 0, 0.1523], ["Ag", "4g", 0, 0.1978, 0], ["Ag", "4i", 0.3257, 0, 0.7443], ["Ag", "8j", 0.1158, 0.197, 0.5759], ["Zn", "4i", 0.4644, 0, 0.2495]], "relaxed_in": "r²SCAN", "before_relaxation": {"source": "a calculated one from the Alexandria database", "space_group": "C2/m", "cell": {"a": 13.262, "b": 7.016, "c": 5.352, "beta": 108.64}, "sites": [["Y", "4i", 0.2132, 0, 0.1534], ["Ag", "4g", 0, 0.1973, 0], ["Ag", "4i", 0.3256, 0, 0.7452], ["Ag", "8j", 0.1168, 0.1974, 0.5772], ["Zn", "4i", 0.4645, 0, 0.2497]]}}, "notes_on_the_results": {"notes": ["No lower state came from starting with parallel or opposed spins."]}, "run_times": {"relaxation_and_ground_state": ["The learned potential PET-MAD, first guess at the structure, which DFT may not use (12 atoms): 16 s on 4 vCPUs (Intel Xeon).", "r²SCAN single point, 3 runs (12 atoms): from 22 s (48 k-points, spin-polarised) to 23 s (144 k-points, light settings) on 4 vCPUs (Intel Xeon), summing to 68 s.", "r²SCAN single point, 9 runs: from 6 s (12 atoms, 147 k-points, spin-polarised, light settings) to 27 s (24 atoms, 72 k-points, spin-polarised, light settings) on 16 vCPUs, summing to 2.3 min.", "r²SCAN relaxation (12 atoms, 189 k-points, 5 steps): 9 s on 16 vCPUs (AMD EPYC).", "r²SCAN single point with band energies (12 atoms, 192 k-points, bands at 268 k-points): 19 s on 16 vCPUs (AMD EPYC).", "Together these used 50 vCPU-minutes."]}}